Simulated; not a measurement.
{"film": "fluorosilicate glass (SiOF) with 7% F", "guest": "Na", "method": "Plane-wave PAW DFT in our DFT code, at Γ, in fixed periodic cells with one added atom of the guest. Many starts were proposed by a learned potential, and r²SCAN found every structure here, with a cutoff of 330 eV, coarse grids and a held total spin. Energies are single points at those structures, with a free spin and the program's search for lower electronic states, in r²SCAN, r²SCAN+rVV10 and PBEsol at 570 eV, and in HSE06 and DD-PBE0 at 510 eV. (The cutoffs are smooth, and the program's warnings quote their upper ends, 10% higher.) Another method may prefer another site, spin or path than r²SCAN's. DD-PBE0 is PBE0 with 1/ε∞ of exact exchange, here 0.48. A full shell with a wide gap was tested for a magnetic state only in r²SCAN. There is no spin–orbit coupling, and no thermal or zero-point term. A cell's highest filled and lowest empty Kohn–Sham levels are given where they lie at the guest, shifted for its images, which can put them outside the gap.", "cells": "The film is modelled by 5 periodic cells, with no surface, which were chosen from 12 for a low energy and a wide gap. Each was built from chosen groups, with no dangling bond, by Wooten, Winer and Weaire's bond switching on our own rough springs, at a chosen 2.1 g/cm³, so its chemistry is assumed, and a deposited film has more defects. The learned potential PET-MAD-S 1.6 then relaxed each, with or without a brief anneal, and kept whichever of 50 or more local disturbances lowered it, and r²SCAN+rVV10 relaxed it to zero stress. This record uses 3 of them.", "check_against_measurements": "We found no measured energy of solution or charge level to check these against. Ten ions' bonds in silica, two silicate glasses and As₂Se₃ were a mean of 3.7% from those in X-ray absorption, and mostly too long, which missed our mark of 3%. The measured ions have compensating charges nearby, which these lack, and six are in a glass of another composition.", "known_errors": "Cells scatter by a median 0.14 eV, and in 10 trials another seed's first search moved the stablest energy by a mean of 0.15 eV (each about 6% of a typical one), and at worst by 0.65 eV. In cells four times as large, 9 energies at charge +1 moved by a mean of 0.02 eV (about 1%), 16 at +2 by 0.10 eV (2%), and 10 at higher charges by 0.25 eV (5%), and at worst by 0.53 eV. About a tenth of charged sites have a potential that is centred away from the guest, and can be further off. VASP's r²SCAN, at the same structures, differed from 21 energies of solution by a mean of 0.04 eV (1.5%). A search twice as hard found a site over 0.1 eV lower for 16 of 81 charges, and ended that much higher for 3. Real films have rarer and deeper sites, and other defects, than a few small cells do, and their density may differ.", "film_alone": {"atoms_in_a_cell": {"Si": 36, "F": 8, "O": 68}, "density_g_per_cm3": 2.2, "r²SCAN_permittivity_at_Γ_as_a_median_of_three_cells": {"static": 3.58, "optical": 2.07}, "gap_at_Γ_eV": {"r²SCAN": 6.57, "r²SCAN+rVV10": 6.45, "PBEsol": 5.86, "HSE06": 7.68, "DD-PBE0": 10.86}}, "definitions": "An energy of solution is that of moving one atom from its own crystal (bcc Na, relaxed in each semilocal method on a dense mesh), or from the vacuum, to the lowest site found in a cell. Any electrons go to or from the middle of that method's gap. A real contact sets another Fermi level, and each eV higher adds the charge × 1 eV, so a negative energy needn't mean that the metal dissolves. A charge is the whole cell's, and needn't be the guest's oxidation state. Its images are corrected by Kumagai and Oba's scheme. Charges from 0 to +1 were tried. A learned potential relaxed over 100 starts in a cell, in its voids and its bonds, and at each charge r²SCAN relaxed the lowest few and some others. The guest replaces no atom, so a slow reaction with the film could end lower. A charge has values only if r²SCAN leaves no loose electron, hole or spin in the film in at least half of the cells, though the film's own bonds may take up or give a pair of electrons. A level under 0 or over the gap lies in a band. Two of the film's atoms count as bonded up to 0.33 Å over their covalent radii's sum, unless both are Si, Ge, B or P and they share two or more N, O or C neighbours. A bond is listed as broken or made only if their distance also changes by over 0.5 Å, and a metal's contacts with metals, Si or Ge aren't listed.", "stablest_charge_at_mid-gap": {"r²SCAN": "+1", "r²SCAN+rVV10": "+1", "PBEsol": "+1", "HSE06": "+1", "DD-PBE0": "+1"}, "its_mean_energy_of_solution_eV": {"from_its_crystal": {"r²SCAN": -1.91, "r²SCAN+rVV10": -2.03, "PBEsol": -1.71}, "from_the_free_atom": {"r²SCAN": -2.99, "r²SCAN+rVV10": -3.17, "PBEsol": -2.86, "HSE06": -3.1, "DD-PBE0": -3.56}}, "references'_moments_μB": {"the_free_atom": 1.0}, "methods_agree_on": {"the_sign_from_its_crystal": true, "the_sign_from_the_free_atom": true}, "by_charge": {"+1": {"mean_from_its_crystal_eV": {"r²SCAN": -1.91, "r²SCAN+rVV10": -2.03, "PBEsol": -1.71}, "mean_from_the_free_atom_eV": {"r²SCAN": -2.99, "r²SCAN+rVV10": -3.17, "PBEsol": -2.86, "HSE06": -3.1, "DD-PBE0": -3.56}, "r²SCAN_lowest_sites": {"cell 1": {"from_its_crystal_eV": -1.94, "the_same_in_VASP_6.6.1_eV": -1.94, "charge_correction_in_that_eV": 0.48, "film's_bonds_changed": "none", "neighbours_Å": "F 2.22, F 2.27, O 2.52, F 2.58, O 2.65", "guest's_Bader_charge_e": 0.94, "cell's_moment_μB": 0, "atoms_within_3.6_Å_of_the_guest_xyz": "F 0.94 1.96 0.44; F 1.49 -0.52 -1.62; O -1.03 -2.10 -0.93; F -0.70 1.30 -2.12; O -2.61 -0.10 -0.47; Si -2.36 -1.32 -1.48; O -2.42 1.30 1.65; O -1.29 -0.56 3.14; Si -3.41 1.03 0.40"}, "cell 2": {"from_its_crystal_eV": -1.95, "charge_correction_in_that_eV": 0.45, "film's_bonds_changed": "none", "neighbours_Å": "O 2.32, F 2.34, O 2.38, O 2.40", "guest's_Bader_charge_e": 0.92, "cell's_moment_μB": 0, "atoms_within_3.6_Å_of_the_guest_xyz": "O 1.86 0.38 1.34; F 1.41 -1.54 -1.05; O -1.15 -1.72 1.18; O -2.38 -0.03 -0.23; F 0.00 0.20 2.99; Si -2.66 -1.27 0.78; O -1.66 1.30 -2.27; O 2.81 1.13 -0.98; Si 3.24 0.60 0.48; Si 1.57 0.40 2.95; Si -2.99 0.83 -1.46; Si 1.59 -1.58 -2.64"}, "cell 3": {"from_its_crystal_eV": -1.84, "charge_correction_in_that_eV": 0.46, "film's_bonds_changed": "none", "neighbours_Å": "F 2.18, F 2.20, O 2.34, O 2.49, O 2.64, O 2.64", "guest's_Bader_charge_e": 0.92, "cell's_moment_μB": 0, "atoms_within_3.6_Å_of_the_guest_xyz": "F -1.07 0.50 1.83; F -1.16 1.07 -1.54; O 0.65 -1.54 -1.64; O 1.60 1.70 0.86; O -1.62 -2.01 -0.54; O 2.39 0.28 -1.10; Si 2.23 -1.17 -1.83; Si -0.66 -2.52 -1.75; Si 2.97 1.18 0.13; Si -0.88 1.19 3.27; Si 1.08 2.88 1.85"}}}}, "charges_with_no_value": {"0": "In r²SCAN an electron lies in the film, away from the guest, in most or all of the cells."}, "run_times": ["relaxations with a learned potential, and not DFT, 12 runs (113 atoms): 5 to 36 s each on one shared H100.", "relaxations at each charge, in r²SCAN at the searches' cutoff, in our DFT code, 3 runs (113 atoms): 537 to 661 s each on 8 vCPUs (AMD EPYC).", "single points in r²SCAN, then r²SCAN+rVV10, then PBEsol, with the search for lower states, in our DFT code, 6 runs (112 to 113 atoms): 63 to 159 s each on 8 vCPUs (AMD EPYC, Intel Xeon).", "single points in HSE06, then DD-PBE0, with the search for lower states, in our DFT code, 6 runs (112 to 113 atoms): 13 to 24 s each on one H200.", "relaxations of the film with the guest taken out, in r²SCAN at the searches' cutoff, in our DFT code, 3 runs (112 atoms): 64 to 121 s each on 4 vCPUs (AMD EPYC).", "the free atom in r²SCAN, in our DFT code (1 atoms): 24 s on 8 vCPUs (AMD EPYC).", "the free atom in r²SCAN+rVV10, in our DFT code (1 atoms): 30 s on 8 vCPUs (AMD EPYC).", "the free atom in PBEsol, in our DFT code (1 atoms): 10 s on 8 vCPUs (AMD EPYC).", "the free atom in HSE06, in our DFT code (1 atoms): 23 s on 8 vCPUs (AMD EPYC).", "the free atom in DD-PBE0, in our DFT code (1 atoms): 29 s on 8 vCPUs (AMD EPYC).", "the guest's own crystal, relaxed in r²SCAN, in our DFT code (1 atoms): 10 s on 8 vCPUs (AMD EPYC).", "the guest's own crystal, relaxed in r²SCAN+rVV10, in our DFT code (1 atoms): 10 s on 8 vCPUs (AMD EPYC).", "the guest's own crystal, relaxed in PBEsol, in our DFT code (1 atoms): 8 s on 8 vCPUs (AMD EPYC)."]}